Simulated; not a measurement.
{"formula": "La2ScRh4Ge3", "space_group": "P-4m2", "property": "relaxed structure and formation energy", "method": {"name": "r²SCAN", "program": "dft", "known_error": "On alloys and other crystals with few anions or none in our tests, it missed measured formation enthalpies by 0.05 eV per atom and volumes by 1.5% on average. Its competing phases and elements may have used any of our builds. Put on one zero, their energies agreed within 0.13 meV per atom in nine of ten, but about one magnetic run in fifty ended in another state."}, "notes": ["A learned potential took the relaxation's first steps, and DFT finished it. No distortion of lower symmetry was looked for, except any that an order of spins or orbitals brings, so the crystal may be unstable against one.", "The hull is built from a list of measured and predicted phases of these elements, in the same method. Most of those were relaxed by a learned potential and then loosely by DFT, which in a few left the potential's cell as it was.", "In our tests the cohesive energies of 22 transition metals missed by 0.4 eV per atom on average, and a compound carries its elements' errors in proportion.", "The states at the Fermi level are averaged over about 0.1 eV.", "A label such as Rh1 counts that element's sites, in the structure's order.", "The formation energy is relative to double hcp La, hcp Sc (ferromagnetic in r²SCAN, unlike the real metal; the moments lower that metal by about 40 meV per Sc atom), fcc Rh and diamond Ge.", "Our list of phases has no other structure of this formula, so none was compared."], "structure": {"cell": {"a": 4.186, "c": 10.904}, "sites": [["La", "2g", 0, 0.5, 0.2598], ["Sc", "1a", 0, 0, 0], ["Rh", "1c", 0.5, 0.5, 0.5], ["Rh", "1d", 0, 0, 0.5], ["Rh", "2g", 0, 0.5, 0.8528], ["Ge", "1b", 0.5, 0.5, 0], ["Ge", "2g", 0, 0.5, 0.622]], "relaxed_in": "r²SCAN", "before_relaxation": {"source": "a calculated one from the Alexandria database", "space_group": "P-4m2", "cell": {"a": 4.197, "c": 11.014}, "sites": [["La", "2g", 0, 0.5, 0.2603], ["Sc", "1a", 0, 0, 0], ["Rh", "1c", 0.5, 0.5, 0.5], ["Rh", "1d", 0, 0, 0.5], ["Rh", "2g", 0, 0.5, 0.8523], ["Ge", "1b", 0.5, 0.5, 0], ["Ge", "2g", 0, 0.5, 0.623]]}}, "values": {"formation_energy_eV_per_atom": -0.988, "energy_above_hull_meV_per_atom": 15, "cohesive_energy_eV_per_atom": 5.52, "band_gap_eV": 0.0, "states_at_fermi_level_per_eV_per_atom": 0.53, "unenhanced_sommerfeld_coefficient_mJ_per_K2_per_mol_of_atoms": 1.25, "density_g_per_cm3": 8.28, "volume_Å3_per_atom": 19.11, "magnetic_order": "none", "dimensions_of_bonding": 3, "is_polar": false, "nearest_neighbours_Å": {"Rh–Ge": 2.48, "Sc–Rh": 2.64, "La–Rh": 3.2}, "neighbours": {"La": "8 Rh (4 at 3.20 and 4 at 3.35 Å), 6 Ge (4 at 3.23 and 2 at 3.52 Å) and 2 Sc at 3.52 Å [1 more Ge at 3.95 Å]", "Sc": "4 Rh at 2.64 Å, 4 Ge at 2.96 Å and 4 La at 3.52 Å [distorted cuboctahedron]", "Rh1 and Rh2": "4 Ge at 2.48 Å, 4 Rh at 2.96 Å and 4 La at 3.35 Å", "Rh3": "3 Ge (1 at 2.52 and 2 at 2.64 Å), 2 Sc at 2.64 Å and 4 La at 3.20 Å", "Ge1": "4 Rh at 2.64 Å, 4 Sc at 2.96 Å and 4 La at 3.52 Å [distorted cuboctahedron]", "Ge2": "5 Rh (4 at 2.48 and 1 at 2.52 Å) and 4 La at 3.23 Å"}, "shortest_distances_of_other_pairs_Å": {"Ge–Ge": 3.98}, "lowest_mixture_of_other_formulas": [{"formula": "La3Rh4Ge4", "space_group": "Immm", "share_of_atoms": 0.55, "formation_energy_eV_per_atom": -0.993, "structure_is_from": "the Materials Project"}, {"formula": "LaRh2Ge2", "space_group": "I4/mmm", "share_of_atoms": 0.25, "formation_energy_eV_per_atom": -0.967, "structure_is_from": "the Materials Project"}, {"formula": "ScRh", "space_group": "Pm-3m", "share_of_atoms": 0.2, "formation_energy_eV_per_atom": -1.075, "structure_is_from": "the Materials Project"}], "energy_above_that_mixture_meV_per_atom": 15}, "notes_on_the_results": {"notes": ["No lower state came from starting with parallel spins."]}, "run_times": {"relaxation_and_ground_state": ["The learned potential PET-MAD, first guess at the structure, which DFT may not use (10 atoms): 10 s on 4 vCPUs (AMD EPYC).", "r²SCAN single point, 5 runs (10 atoms): from 13 s (196 k-points, light settings) to 32 s (432 k-points) on 4 vCPUs (AMD EPYC), summing to 2.2 min.", "r²SCAN relaxation (10 atoms, 196 k-points, 6 steps): 39 s on 4 vCPUs (AMD EPYC).", "r²SCAN single point with band energies (10 atoms, 256 k-points, bands at 115 k-points): 11 s on 16 vCPUs (AMD EPYC).", "Together these used 15 vCPU-minutes."]}}